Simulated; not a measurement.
{"formula": "CaCu2O4", "space_group": "Pbcm", "property": "band gap", "method": {"name": "HSE06, without phonons or spin–orbit coupling, but for the values that name the coupling", "program": "dft", "known_error": "In our one test on a compound with trivalent Cu, Ag or Au, the mixed-valent AgO, HSE06's gap was a few tenths of an eV narrower than the measured one, though it often overstates other metals' gaps between d levels."}, "notes": ["If this gap lies between the filled and the empty d levels of Cu, HSE06 may overstate it, since in pyrite it sets such levels over 1 eV farther apart than GW does (Zhang and Jiang, 2021, Front. Chem. 9, 747972).", "HSE06's band edges were sought on its k-mesh, at points where the ground state's bands lie at or near their edges, and where its own levels pointed to a narrower gap. So a place that symmetry doesn't fix is usually taken from those bands, and is only rough.", "Coordinates of k are in the reciprocal axes of the conventional cell."], "structure": {"cell": {"a": 3.409, "b": 10.147, "c": 9.22}, "sites": [["Ca", "4d", 0.0969, 0.1551, 0.25], ["Cu", "8e", 0.368, 0.6123, 0.5688], ["O", "4c", 0.9297, 0.25, 0], ["O", "4d", 0.3972, 0.8133, 0.25], ["O", "8e", 0.3854, 0.542, 0.1121]], "relaxed_in": "r²SCAN", "starting_structure": "a calculated one from the Alexandria database"}, "values": {"band_gap_eV": 2.16, "gap_type": "indirect", "valence_top_at": "Γ", "conduction_bottom_at": "near k = (0.24, 0, 0)", "least_direct_gap_eV": 2.2, "least_direct_gap_at": "Γ", "band_gap_with_spin_orbit_eV": 2.15}, "ground_state": {"method": "r²SCAN", "program": "dft", "energy_above_hull_meV_per_atom": 24, "band_gap_eV": 0.85, "magnetic_order": "none"}, "notes_on_the_results": {"notes": ["The gap with spin–orbit coupling is HSE06's, less the 0.01 eV that the coupling takes from the gap in r²SCAN on this structure.", "In hindsight, the test on AgO probably shows no error of HSE06's.", "The remaining notes are on the crystal's structure and ground state.", "The crystal lies 24 meV per atom above another structure of this formula, one from the Materials Project in space group I4_1/a."]}, "run_times": {"this_property": ["HSE06 single point with band energies (28 atoms, 48 k-points, bands at 1 k-point): 51 s on 16 vCPUs (AMD EPYC).", "r²SCAN+SOC single point with band energies (28 atoms, 60 k-points, with a search for the band edges over many further k-points): 40 s on 16 vCPUs (AMD EPYC).", "Together these used 24 vCPU-minutes.", "Of these, the runs added for a study of the band edges with spin–orbit coupling (methods run: r²SCAN+SOC) used 11 vCPU-minutes.", "A calculation may also rest on runs that weren't added for it."]}}